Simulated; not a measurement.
{"formula": "CuPtAsS2", "space_group": "Cmc2_1", "property": "Seebeck coefficient against doping and temperature", "of": {"carriers": "electrons"}, "method": {"name": "Boltzmann equation at a constant relaxation time, on r²SCAN's bands with spin–orbit coupling", "program": "The DFT code and BoltzTraP2 26.3.1", "known_error": "In our tests on six undoped semimetals at 300 K, it had the wrong sign in four, and missed the measured coefficients by 9 to 177 μV/K. In later tests with the DFT code on ScAs and WSi₂, whose bands overlap by over 1 eV, it had the right signs, and missed their small coefficients by up to 7 μV/K. Our only test on a doped crystal whose bands overlap by over 0.1 eV in r²SCAN was Cu₃SbSe₄, which is really a semiconductor, and there it missed measured coefficients by up to 340 μV/K."}, "notes": ["BoltzTraP2 interpolated the bands from 528 k-points that symmetry leaves distinct, and misses further points near the edges by about 1 meV.", "Each mass is that of one parabolic band with as many electrons and the same conductivity or Seebeck coefficient. Those are of the electrons alone, and count the undoped crystal's own among them.", "The values without an axis are for grains of all orientations side by side.", "While one sign of carrier conducts, the coefficient depends on how the relaxation time changes with energy, and not on its length. The second set of values has scattering in proportion to the density of states, which in doped crystals missed measurements by more, nearly always falling short, and sometimes had the wrong sign. Among undoped semimetals it had the measured sign in CoSi, NbP, NbAs, TaAs and ScAs, but on r²SCAN's bands not in Fe₂VAl.", "Doping only moves the Fermi level in the static crystal's bands, which is crude at 10²¹ per cm³. Phonon drag and polarons are left out, and whether the crystal can be so doped or so heated isn't calculated.", "The remaining notes are on the crystal's structure and ground state.", "r²SCAN puts Cu's and Ag's filled d levels too high, so such a compound's gap is typically 0.6 to 1.1 eV too narrow, and can close."], "caution": "Some of these results are doubtful; see the notes after them.", "values": {"net_doping_per_cm3": [1e+18, 1e+19, 1e+20, 1e+21], "seebeck_coefficient_microvolt_per_K": {"300 K": [-30, -36, -71, -59], "600 K": [-42, -47, -90, -103], "900 K": [-42, -46, -75, -128]}, "seebeck_coefficient_with_scattering_by_density_of_states_microvolt_per_K": {"300 K": [7, 3, -17, 21], "600 K": [18, 17, 10, 19], "900 K": [14, 14, 14, 11]}, "seebeck_coefficient_by_axis_microvolt_per_K": {"a": {"300 K": [4, -4, -61, -68], "600 K": [-9, -14, -67, -113], "900 K": [-25, -28, -58, -134]}, "b": {"300 K": [-59, -65, -88, -56], "600 K": [-82, -87, -120, -101], "900 K": [-72, -75, -104, -128]}, "c": {"300 K": [-57, -61, -68, -50], "600 K": [-63, -67, -95, -90], "900 K": [-45, -48, -76, -118]}}, "conductivity_over_relaxation_time_1e18_per_ohm_m_s": {"300 K": [5.3, 5.4, 7.9, 33], "600 K": [7.9, 8.0, 9.3, 30], "900 K": [12, 12, 12, 28]}, "conductivity_over_relaxation_time_by_axis_1e18_per_ohm_m_s": {"a": {"300 K": [7.3, 7.3, 9.0, 42], "600 K": [11, 11, 12, 39], "900 K": [17, 17, 17, 37]}, "b": {"300 K": [3.9, 4.1, 6.8, 31], "600 K": [5.9, 6.0, 7.7, 28], "900 K": [9.0, 9.1, 10, 25]}, "c": {"300 K": [4.8, 5.0, 7.8, 26], "600 K": [6.4, 6.5, 8.0, 24], "900 K": [9.1, 9.1, 9.8, 22]}}, "undoped_seebeck_coefficient_microvolt_per_K": {"300 K": -29, "600 K": -41, "900 K": -42}, "undoped_seebeck_coefficient_with_scattering_by_density_of_states_microvolt_per_K": {"300 K": 7, "600 K": 18, "900 K": 14}, "undoped_seebeck_coefficient_by_axis_microvolt_per_K": {"a": {"300 K": 5, "600 K": -8, "900 K": -24}, "b": {"300 K": -58, "600 K": -81, "900 K": -71}, "c": {"300 K": -56, "600 K": -63, "900 K": -45}}, "undoped_conductivity_over_relaxation_time_1e18_per_ohm_m_s": {"300 K": 5.3, "600 K": 7.9, "900 K": 12}, "undoped_conductivity_over_relaxation_time_by_axis_1e18_per_ohm_m_s": {"a": {"300 K": 7.3, "600 K": 11, "900 K": 17}, "b": {"300 K": 3.9, "600 K": 5.9, "900 K": 9.0}, "c": {"300 K": 4.8, "600 K": 6.4, "900 K": 9.1}}, "undoped_carriers_of_each_sign_per_cm3": {"300 K": 4.2e+19, "600 K": 8.1e+19, "900 K": 1.7e+20}, "fermi_level_above_the_conduction_band_bottom_eV": {"300 K": [0.07, 0.07, 0.12, 0.27], "600 K": [0.05, 0.05, 0.09, 0.25], "900 K": [0.03, 0.03, 0.06, 0.21]}, "conductivity_mass_in_electron_masses": {"300 K": [0.4, 0.4, 0.45, 0.85], "600 K": [0.55, 0.55, 0.6, 0.94], "900 K": [0.79, 0.79, 0.82, 1.1]}, "seebeck_mass_in_electron_masses": {"300 K": [0.7, 0.71, 0.83, 2.0], "600 K": [1.0, 1.0, 1.1, 1.9], "900 K": [1.5, 1.5, 1.5, 1.9]}, "highest_power_factor_over_relaxation_time_1e10_W_per_m_K2_s": {"300 K": 12, "600 K": 32, "900 K": 46}, "doping_at_that_power_factor_per_cm3": {"300 K": 1e+21, "600 K": 1e+21, "900 K": 1e+21}, "seebeck_coefficient_at_that_power_factor_microvolt_per_K": {"300 K": -59, "600 K": -103, "900 K": -128}, "overlap_of_these_bands_eV": 0.13}, "structure": {"cell": {"a": 3.767, "b": 15.825, "c": 5.871}, "sites": [["Cu", "4a", 0, 0.0515, 0], ["Pt", "4a", 0, 0.3236, -0.013], ["As", "4a", 0, 0.2672, 0.5964], ["S", "4a", 0, 0.0822, 0.3752], ["S", "4a", 0, 0.383, 0.3662]], "relaxed_in": "r²SCAN", "starting_structure": "a measured one from the Crystallography Open Database"}, "ground_state": {"method": "r²SCAN", "program": "dft", "energy_above_hull_meV_per_atom": 0, "magnetic_order": "none"}, "notes_on_the_results": {"notes": ["The undoped crystal's own electrons and holes change the coefficient by 10 μV/K or more up to 10²⁰ per cm³ at 300 K, up to 10²⁰ at 600 K and up to 10²¹ at 900 K, and the second set's often at heavier doping and lower temperature too. Those values hang on the overlap, and on giving electrons and holes the same relaxation time. r²SCAN can close a real gap. HSE06 gives these bands a gap of 0.43 eV.", "The bands have an overlap of 0.13 eV, against an overlap of 0.13 eV without spin–orbit coupling. A narrow gap or an overlap can change much with the method, and these results with it.", "Within 0.3 eV of their bottom, the conduction bands have minima at a point near k = (0.35, 0, 0.38) (4 valleys, with one spin), at a point near k = (0.35, 0, 0.4) (4 valleys, with one spin, 0.09 eV higher), at a point near k = (0.33, 1, 0) (2 valleys, with one spin, 0.20 eV higher), at a point near k = (0, 1, 0.38) (2 valleys, 0.23 eV higher) and further off at other points. Here k is in the reciprocal axes of the conventional cell. Valleys with a barrier of under 15 meV between them count as one. Where the coupling parts the spins, a valley that is named for a point may lie beside it.", "If the real crystal has a gap, even HSE06 may leave it too narrow or closed, since the structure was relaxed without one, which can move the bonds that set it.", "The undoped values hang on the overlap, and the coefficient above all on the assumption that electrons and holes have the same relaxation time. At 300, 600 and 900 K the two sets disagree even in its sign, so the bands alone don't settle it.", "The highest power factor is sought among the dopings of 10¹⁷ to 10²¹ per cm³ that give the coefficient the carriers' own sign, and leave the Fermi level within 0.5 eV of the overlap. At 300, 600 and 900 K it is still rising at one of those limits. At 300 K its coefficient is under 100 μV/K in size, so the carriers' own conduction of heat would leave a poor thermoelectric."]}, "run_times": {"this_property": ["r²SCAN+SOC single point with band energies, 4 runs (10 atoms, 360 k-points): from 47 s (bands at 30 k-points) to 1.8 min (bands at 244 k-points) on 16 vCPUs (AMD EPYC), summing to 5.2 min.", "BoltzTraP2, band interpolation and Boltzmann transport (10 atoms, 16 bands, 528 irreducible k-points): 18 s on 4 vCPUs (Intel Xeon).", "BoltzTraP2, band interpolation and search for valleys (10 atoms, 16 bands, 528 irreducible k-points): 13 s on 4 vCPUs (Intel Xeon).", "Together these used 86 vCPU-minutes."]}}